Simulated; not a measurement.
{"formula": "CoGaAlO4", "space_group": "P4_1", "property": "lattice thermal conductivity", "of": {"temperature_K": 600}, "method": {"name": "the phonons' Boltzmann equation with three-phonon, four-phonon and isotope scattering but none by spins, and wave-like tunnelling between branches, on forces from r²SCAN+U", "program": "The DFT code, phono3py 4.13 and FourPhonon 1.3, with our own scripts for the force constants", "known_error": "In our test of r²SCAN near 300 K on 44 crystals that are bonded in three dimensions, it lay typically 13% above single crystals' measured values and 50% above polycrystals', and one in ten was off by a factor of 2. None of those was a metal or a magnet, or held hydrogen."}, "notes": ["The conductivity is a mean over directions, for the perfect lattice as it is at 0 K, whether or not that survives to this temperature.", "The force constants were fitted to the forces in 34 randomly displaced supercells, with Born charges found by perturbation theory with PBEsol+U, on the crystal as relaxed in that, with a U of 3.32 eV on Co.", "The forces are those of the antiferromagnetic state that was calculated, at 0 K. Heat that the spins carry is left out, and so is their scattering of phonons. That scattering would lower the lattice's part, above all where the spins are disordered. In our test at 300 K, MnF₂, MnO and MnTe, and NiO and Fe₂O₃ with a U, came out at 0.7 to 1.4 times their measured conductivities, but Cr₂O₃ at 3.4 times.", "The strongest bonds set the cubic forces' share, which says little of a loosely held atom.", "The carriers' medians are weighted by the heat that each mode carries, and that of the free path needn't be the product of the other two. These medians follow whichever modes still carry the heat, so more scattering can raise them.", "Branches are counted from the lowest at each wavevector.", "The phonons' mesh has 245 wavevectors, and a listed mode's share of the heat is that of all its equivalent wavevectors together. The modes nearest Γ also stand for the longer waves that the mesh misses, so their shares, and those of the lowest frequencies, depend on the mesh.", "Tunnelling between branches is in the conductivity, and is left out of the shares of the heat and of the medians.", "The crystal is taken as perfectly ordered, and any mixing of its elements on one kind of site, as in a solid solution, would usually lower the conductivity, and greatly if their masses differ widely.", "The heat capacity and the diffusivity too are the vibrations' alone.", "Wavevectors q are in the reciprocal axes of the conventional cell.", "The remaining notes are on the crystal's structure and ground state.", "In our tests on oxides, the gap in r²SCAN with a U missed measured ones by 0.5 eV on average, and was about as often too wide as too narrow.", "r²SCAN+U can choose the wrong magnetic order, or give one to a crystal that really has none.", "With a U, an order of the d orbitals can distort a crystal far more than it really does."], "caution": "Some of these results are doubtful; see the notes after them.", "structure": {"cell": {"a": 5.818, "c": 8.104}, "sites": [["Co", "4a", 0.0002, 0.245, 0], ["Ga", "4a", 0.2566, 0.7427, 0.1243], ["Al", "4a", 0.2481, 0.4994, 0.7489], ["O", "4a", 0.0152, 0.7271, 0.7549], ["O", "4a", 0.0178, 0.268, 0.7424], ["O", "4a", 0.2674, 0.4845, 0.9842], ["O", "4a", 0.2697, 0.5138, 0.5149]], "relaxed_in": "r²SCAN+U (U = 2.3 eV on Co)", "starting_structure": "a calculated one from the Open Quantum Materials Database"}, "values": {"conductivity_W_per_m_K": 12, "conductivity_by_axis_W_per_m_K": {"a": 11, "b": 11, "c": 12}, "isotopically_pure_conductivity_W_per_m_K": 12, "conductivity_in_100_nm_grains_W_per_m_K": 6.2, "conductivity_by_axis_within_one_100_nm_grain_W_per_m_K": {"a": 6.1, "b": 6.1, "c": 6.4}, "frequency_below_which_heat_is_carried_in_100_nm_grains_cm-1": {"50%": 95, "90%": 182}, "percent_of_heat_by_the_lowest_three_branches_in_100_nm_grains": 77, "lattice_thermal_diffusivity_mm2_per_s": 3.0, "isochoric_heat_capacity_MJ_per_m3_K": 3.85, "heat_carriers": {"median_free_path_nm": 110, "median_speed_km_per_s": 4.5, "median_lifetime_ps": 17, "percent_of_heat_capacity_that_carries_half_the_heat": 0.29}, "frequency_below_which_heat_is_carried_cm-1": {"50%": 76, "90%": 138}, "percent_of_heat_by_frequency_cm-1": {"0 to 40": 21, "40 to 60": 14, "60 to 80": 20, "80 to 100": 18, "100 to 120": 12, "120 to 140": 7, "140 to 160": 3, "160 to 180": 1, "180 to 200": 0, "over 200": 5}, "percent_of_heat_by_branch": {"1": 25, "2": 39, "3": 24, "4": 3, "5": 3, "6": 1, "7 to 84": 6}, "modes_that_carry_the_most_heat": [{"branch": 2, "at": "q = (1/7, 0, 0)", "equivalent_wavevectors": 4, "frequency_cm-1": 40, "speed_km_per_s": 4.8, "lifetime_ps": 95, "percent_of_heat": 9.1}, {"branch": 3, "at": "q = (1/7, 0, 0)", "equivalent_wavevectors": 4, "frequency_cm-1": 68, "speed_km_per_s": 8.1, "lifetime_ps": 23, "percent_of_heat": 6.3}, {"branch": 3, "at": "q = (1/7, 0, 1/5)", "equivalent_wavevectors": 8, "frequency_cm-1": 96, "speed_km_per_s": 7.9, "lifetime_ps": 14, "percent_of_heat": 6.3}, {"branch": 2, "at": "q = (0, 0, 1/5)", "equivalent_wavevectors": 2, "frequency_cm-1": 40, "speed_km_per_s": 4.7, "lifetime_ps": 100, "percent_of_heat": 4.8}, {"branch": 1, "at": "q = (0, 0, 1/5)", "equivalent_wavevectors": 2, "frequency_cm-1": 39, "speed_km_per_s": 4.7, "lifetime_ps": 99, "percent_of_heat": 4.7}, {"branch": 2, "at": "q = (1/7, 0, 1/5)", "equivalent_wavevectors": 8, "frequency_cm-1": 49, "speed_km_per_s": 4.2, "lifetime_ps": 29, "percent_of_heat": 3.8}, {"branch": 1, "at": "q = (1/7, 1/7, 0)", "equivalent_wavevectors": 4, "frequency_cm-1": 56, "speed_km_per_s": 4.7, "lifetime_ps": 48, "percent_of_heat": 3.7}, {"branch": 2, "at": "q = (1/7, 1/7, 1/5)", "equivalent_wavevectors": 8, "frequency_cm-1": 68, "speed_km_per_s": 4.5, "lifetime_ps": 27, "percent_of_heat": 3.6}], "heat_capacity_weighted_anharmonic_linewidth_percent_of_frequency": 2.1, "cubic_forces_at_classical_thermal_displacements_percent_of_harmonic": 20, "four_phonon_percent_of_heat_carrying_phonons_scattering": 5, "tunnelling_percent_of_conductivity": 7}, "ground_state": {"method": "r²SCAN+U", "program": "dft", "energy_above_hull_meV_per_atom": 6, "magnetic_order": "antiferromagnetic"}, "notes_on_the_results": {"notes": ["Those differ slightly, which adds to the error of any difference between the runs, and can by itself fail a check.", "The conductivity would be 5% higher without four-phonon scattering, and unchanged in the relaxation-time approximation.", "Our own correction for the longest sound waves, which phono3py's mesh samples poorly, gives 20% of the conductivity.", "The grains' walls are taken to scatter every phonon. The conductivity in grains includes 0.78 W/(m K) of tunnelling, which was calculated again with the walls' scattering added to the modes' widths. The values by axis within one grain include tunnelling.", "Tunnelling isn't calculated again for the mean values without four-phonon scattering and with one isotope of each element, but is held at 0.78 W/(m K).", "By the fitted force constants, the lowest optical mode at Γ is 141 cm⁻¹, moving the atoms mostly perpendicular to c, with 53% of its kinetic energy on Co, 34% on Ga and 12% on O; and the lowest mode of the waves that double the cell, at Z, is 94 cm⁻¹, moving the atoms mostly perpendicular to c, with 33% of its kinetic energy on Ga, 32% on Co, 24% on O and 11% on Al. A mode can be low because its atoms are heavy, so these shares needn't show which atom is held most loosely.", "A separate calculation of its harmonic spectrum, by frozen waves, found no imaginary mode at its own wavevectors.", "The remaining notes are on the crystal's structure and ground state.", "The crystal's structure is within 0.1 Å of space group P4_122.", "The crystal's relaxation began in space group P4_122 with 28 atoms in the primitive cell, and didn't keep that symmetry."]}, "run_times": {"this_property": ["Drawing of randomly displaced supercells: 5 s on 4 vCPUs (AMD EPYC).", "r²SCAN+U single point (280 atoms, 2 k-points, spin-polarised): 69 min on 16 vCPUs (AMD EPYC).", "r²SCAN+U single point, 6 runs (spin-polarised): from 66 min (280 atoms, 4 k-points) to 4.1 h (224 atoms, 4 k-points) on 32 vCPUs, summing to 15 h.", "r²SCAN+U single point, with its SCF unconverged, 7 runs (spin-polarised): from 26 min (168 atoms, 4 k-points) to 3.4 h (224 atoms, 4 k-points) on 16 vCPUs (AMD EPYC), summing to 13 h.", "r²SCAN+U single point, 31 runs (spin-polarised): from 2.1 min (168 atoms, 4 k-points) to 25 min (224 atoms, 4 k-points) on 16 vCPUs (AMD EPYC), summing to 4.5 h.", "r²SCAN+U single point (280 atoms, 4 k-points, spin-polarised): 17 min on 32 vCPUs (AMD EPYC).", "r²SCAN+U single point, out of memory (224 atoms, 4 k-points, spin-polarised): 13 s on 32 vCPUs (AMD EPYC).", "PBEsol+U single point, 2 runs (56 atoms, 3×3×3 k-mesh, spin-polarised): 17 s each on 16 vCPUs (AMD EPYC).", "PBEsol+U search for the lowest filling of the orbitals (56 atoms, 4 k-points, spin-polarised, light settings): 75 s on 16 vCPUs (AMD EPYC).", "PBEsol+U relaxation, 2 runs (56 atoms, spin-polarised): 33 s (3×3×3 k-mesh, 6 steps) and 49 s (96 k-points, 2 steps) on 16 vCPUs (AMD EPYC).", "PBEsol+U single point with band energies, 2 runs (56 atoms, 96 k-points, spin-polarised): 47 s (bands at 9 k-points) and 83 s (bands at 33 k-points) on 16 vCPUs (AMD EPYC).", "PBEsol+U DFPT permittivity and Born charges with their ground state (56 atoms, 36 k-points, 4×4×4 k-mesh for the field's response in a reduced basis, spin-polarised): 12 min on 32 vCPUs (AMD EPYC).", "phono3py and FourPhonon, phonon Boltzmann transport with three-phonon scattering and randomly sampled four-phonon processes, after a fit of force constants to given forces (28 atoms, 245 three-phonon q-points): 7.6 min on 16 vCPUs (Intel Xeon).", "Together these used 807 vCPU-hours."]}}